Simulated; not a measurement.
{"formula": "Mg5ZrAg4", "space_group": "P4/mmm", "property": "Bader charges", "method": {"name": "r²SCAN, with Bader's analysis of the density", "program": "our DFT code", "known_error": "In our tests on over 100 crystals, our DFT code's and VASP's mean charges of an element differed by 0.01 e in the median, and by about 0.3 e at most, in perchlorates, where our DFT code's match a calculation with all the electrons."}, "notes": ["Sites are numbered by element in the order of the structure's list, and are given only where an element's atoms differ by 0.05 e or more.", "A range is over the atoms of one site, which the magnetic order or its distortion makes unlike.", "A Bader charge is not an oxidation state: in a salt it's usually smaller, and in an alloy it also counts how the atoms share the space.", "Our own script averages the atoms' charges, and gives any maximum of the density on a bond between two like atoms of a non-metal or metalloid to those atoms.", "Electrons between the atoms, as in an electride, count as an atom's unless the density has a maximum there.", "The remaining notes are on the crystal's structure and ground state.", "r²SCAN can give a metal moments that are too large, or that the real one lacks, and can choose the wrong order."], "caution": "The crystal's structure or ground state is in some doubt; see the notes after the results.", "structure": {"cell": {"a": 3.212, "c": 18.378}, "sites": [["Mg", "1a", 0, 0, 0], ["Mg", "2g", 0, 0, 0.1886], ["Mg", "2g", 0, 0, 0.3776], ["Zr", "1d", 0.5, 0.5, 0.5], ["Ag", "2h", 0.5, 0.5, 0.0936], ["Ag", "2h", 0.5, 0.5, 0.2836]], "relaxed_in": "r²SCAN", "starting_structure": "a calculated one from the Alexandria database"}, "values": {"mean_charges_e": {"Mg": 1.47, "Zr": -0.99, "Ag": -1.59}, "charges_of_unlike_sites_e": {"Mg1": 1.55, "Mg2": 1.55, "Mg3": {"from": 1.33, "to": 1.38}, "Ag1": -1.55, "Ag2": -1.63}, "mean_basin_volumes_Å3": {"Mg": 6.9, "Zr": 35.1, "Ag": 30.0}}, "ground_state": {"method": "r²SCAN", "program": "our DFT code", "energy_above_hull_meV_per_atom": 23, "magnetic_order": "antiferromagnetic", "kind_of_order_is_decided_in_this_method": false}, "notes_on_the_results": {"notes": ["The remaining notes are on the crystal's structure and ground state.", "The magnetic order is undecided, since the lowest states are too close to rank with confidence.", "In its magnetic order, a distortion strains the crystal by up to 0.3% and shifts atoms by up to 0.03 Å, which is averaged out in the structure that is given."]}, "run_times": {"this_property": ["Our DFT code, r²SCAN single point with Bader charges (40 atoms, 256 k-points, spin-polarised): 17 min on 16 vCPUs (AMD EPYC)."]}}